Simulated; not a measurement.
{"formula": "VSe2", "space_group": "C2/m", "property": "the elastic constants, and the bulk, shear and Young's moduli", "method": {"name": "small strains, starting from the crystal as relaxed in MS2", "program": "VASP 6.6.1", "run_in": "MS2", "as_run": ["VASP strained the relaxed crystal, in MS2."], "in_general": "The cell is strained slightly along each independent direction, its atoms are relaxed, and the elastic constants are read from the stresses, in the ground state's own method and magnetic order. The moduli are Hill's means for a dense polycrystal at 0 K. They say how a perfect crystal gives at first, and nothing of when it yields or breaks. Our DFT code, VASP or ABINIT gives the forces and stresses, and our own scripts fit the constants to them. Outside our DFT code they also relax the atoms, and they correct VASP's stress for its cutoff.", "caveats": ["The ground state's runs didn't search the filling of the open d or f shell, so a state of lower energy, perhaps with a gap, may have been missed."]}, "notes": ["VASP strained the relaxed crystal, in MS2."], "structure": {"cell": {"a": 5.734, "b": 3.522, "c": 6.469, "beta": 90.18}, "sites": [["V", "2a", 0, 0, 0], ["Se", "4i", 0.3341, 0, 0.7622]], "relaxed_in": "MS2", "starting_structure": "a calculated one from the Materials Project"}, "values": {"bulk_modulus_in_GPa": null, "shear_modulus_in_GPa": null, "Young's_modulus_in_GPa": null}, "notes_on_the_results": {"notes": ["Stiffness: no result. A strained cell's calculation didn't finish."]}, "run_times": {"this_calculation": ["The learned potential PET-OMat, finite-difference Hessian to precondition DFT's relaxation, 6 runs (12 atoms): 11 to 15 s each on 4 vCPUs (AMD EPYC), summing to 83 s.", "VASP, MS2 relaxation in a fixed cell for the elastic constants, 3 runs (12 atoms, 720 k-points, spin-polarised, 4 steps): 87 min to 2.6 h each on 32 vCPUs (AMD EPYC), summing to 6.0 h.", "VASP, MS2 relaxation in a fixed cell for the elastic constants, unfinished (12 atoms, 720 k-points, spin-polarised): 5.0 h on 32 vCPUs (AMD EPYC).", "Together these used 353 vCPU-hours."]}}